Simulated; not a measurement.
{"formula": "NdAsO4", "space_group": "I4_1/a", "property": "Bader charges", "method": {"name": "r²SCAN, with Bader's analysis of the density", "program": "our DFT code", "known_error": "In our tests on ten compounds of lanthanides with 4f in the core, our DFT code's charge on the lanthanide was 0.03 to 0.08 e higher than VASP's, and no other element's differed by more."}, "notes": ["A Bader charge is not an oxidation state: in a salt it's usually smaller, and in an alloy it also counts how the atoms share the space.", "Our own script averages the atoms' charges, and gives any maximum of the density on a bond between two like atoms of a non-metal or metalloid to those atoms.", "The remaining notes are on the crystal's structure and ground state.", "Nd is calculated as trivalent, with its 4f electrons held in the core, so their moment and levels are left out. Its PAW file is pslibrary's, regenerated with an added f projector that was set by agreement with VASP.", "The gap in r²SCAN is usually too narrow, but the 4f levels that are left out, above all Pr's and Tb's, can really lie inside a wide gap, and make the real one narrower still."], "structure": {"origin_choice": 2, "cell": {"a": 5.121, "c": 11.634}, "sites": [["Nd", "4a", 0, 0.25, 0.125], ["As", "4b", 0, 0.25, 0.625], ["O", "16f", 0.1351, 0.004, 0.7024]], "relaxed_in": "r²SCAN", "starting_structure": "a calculated one from the Materials Project"}, "values": {"mean_charges_e": {"Nd": 2.33, "As": 2.86, "O": -1.3}, "mean_basin_volumes_Å3": {"Nd": 15.8, "As": 7.0, "O": 13.4}}, "ground_state": {"method": "r²SCAN", "program": "our DFT code", "energy_above_hull_meV_per_atom": 0, "magnetic_order_without_4f_moments": "none"}, "run_times": {"this_property": ["Our DFT code, r²SCAN single point with Bader charges (12 atoms, 256 k-points): 17 s on 4 vCPUs (AMD EPYC)."]}}